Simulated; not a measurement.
{"series": "On amorphous SiO₂ with 1.4 free OH per nm², one Si atom takes one OiPr after another", "what_changes": "their number", "about": "These values are gathered from the members' own records, and the series may have further members that aren't given here. A pair of members is compared in the methods that have both. The methods disagree on it if two put it in opposite orders, each by more than any stated margin, and it's otherwise too close to tell if one is within that margin. Signs are counted likewise. A percentage is null where the mean size is within the margin. Agreement between methods doesn't show that they're right.", "quantities": [{"quantity": "the energy to take up the last ligand from its acid, in eV", "methods_and_checks": ["A model of a step in thermal atomic layer etching. Materials and reagents are varied systematically, so this pair needn't be a known or workable etch. Each value is the energy of its equation's right side less the left, so a large positive one is a very unfavourable step. What isn't in square brackets is a gas. Each gas is the one written molecule, though some would condense or form dimers, as those of Al and Ga do strongly. Plane-wave PAW DFT, with no zero-point terms. Learned potentials proposed the structures, r²SCAN+rVV10 converged them, and any other method is a single point on those. RPBE has no dispersion term, so can put a state that dispersion binds, as it does a large adsorbed molecule, far too high. This sort missed our check against whether acetylacetone etches oxide powders continuously, a little or not at all, which tests only an order. Over 9 cases, the energy of an atom's whole removal from one flat face in r²SCAN+rVV10 put 7 of 20 like pairs (35%) in the measured order, where the mark was 75% and chance gives 50%. So these energies alone don't tell which oxides an acid etches. No other acid was tested. Split afterwards, 4 of 6 pairs of one valence were right, but only 3 of the other 14. The likely reason is that these energies lack the entropy of the gas that is used up, and so favour a metal that takes more ligands. With two or more ligands on the atom, one search alone can miss a far lower form. "], "members": [{"member": "1", "note": "[surface] + iPrOH → [Si with 1 OiPr, 1 H]. OiPr is isopropoxide. By a learned potential, the surface with 1 OiPr on its Si atom and 1 H on its O atoms is metastable by about 0.5 eV. The reacting Si is in a strained three-membered ring, so it's probably more reactive than most of a silica surface. The whole face can rebuild to a lower form. Its own record lists a doubt.", "r²SCAN+rVV10": -2.06, "HSE06-D3(BJ)": -2.06, "rev-vdW-DF2": -1.78, "RPBE": -0.73, "ωB97M-V": -2.02}, {"member": "2", "note": "[Si with 1 OiPr, 1 H] + iPrOH → [Si with 2 OiPr, 2 H]. With 2 OiPr, 1 of the surface's own O has changed site. That state's energy includes this, on which the methods can differ much. OiPr is isopropoxide. By a learned potential, the surface with 1 OiPr on its Si atom and 1 H on its O atoms is metastable by about 0.5 eV. The reacting Si is in a strained three-membered ring, so it's probably more reactive than most of a silica surface. The whole face can rebuild to a lower form. Its own record lists a doubt.", "r²SCAN+rVV10": -1.09, "HSE06-D3(BJ)": -1.05, "rev-vdW-DF2": -1.0, "RPBE": -0.32, "ωB97M-V": -1.09}, {"member": "3", "note": "[Si with 2 OiPr, 2 H] + iPrOH → [Si with 3 OiPr, 3 H]. With 2 OiPr, 1 of the surface's own O has changed site. That state's energy includes this, on which the methods can differ much. With 3 OiPr, 1 proton lies under the surface, and no way there was calculated. So that state's energy isn't that of binding on top. With 3 OiPr, 1 of the surface's own O has changed site. That state's energy includes this, on which the methods can differ much. With 3 OiPr, the Si atom has moved 2.2 Å from its site, and is already partly removed. OiPr is isopropoxide. The reacting Si is in a strained three-membered ring, so it's probably more reactive than most of a silica surface. The whole face can rebuild to a lower form. Its own record lists a doubt.", "r²SCAN+rVV10": -0.97, "HSE06-D3(BJ)": -0.93, "rev-vdW-DF2": -0.92, "RPBE": -0.32, "ωB97M-V": -0.98}, {"member": "4", "note": "[Si with 3 OiPr, 3 H] + iPrOH → [Si with 4 OiPr, 4 H]. With 3 OiPr, 1 proton lies under the surface, and no way there was calculated. So that state's energy isn't that of binding on top. With 3 OiPr, 1 of the surface's own O has changed site. That state's energy includes this, on which the methods can differ much. With 3 OiPr, the Si atom has moved 2.2 Å from its site, and is already partly removed. With 4 OiPr, 1 of the surface's own O has changed site. That state's energy includes this, on which the methods can differ much. With 4 OiPr, the Si atom has moved 4.7 Å from its site, and is already partly removed. OiPr is isopropoxide. By a learned potential, the surface with 4 OiPr on its Si atom and 4 H on its O atoms is metastable by about 0.2 eV. The reacting Si is in a strained three-membered ring, so it's probably more reactive than most of a silica surface. The whole face can rebuild to a lower form. Its own record lists a doubt.", "r²SCAN+rVV10": -0.56, "HSE06-D3(BJ)": -0.55, "rev-vdW-DF2": -0.51, "RPBE": 0.24, "ωB97M-V": -0.58}], "agreement": {"margin": 0.03, "all methods but RPBE": {"on_each_member's_sign": {"agree": 4, "disagree": 0}, "on_each_pair's_order": {"agree": 6, "disagree": 0}}, "all methods": {"on_each_member's_sign": {"agree": 3, "disagree": 1}, "on_each_pair's_order": {"agree": 5, "disagree": 0, "too_close_to_tell": 1}}, "HSE06-D3(BJ) against r²SCAN+rVV10": {"on_each_member's_sign": {"agree": 4, "disagree": 0}, "on_each_pair's_order": {"agree": 6, "disagree": 0}, "mean_difference": 0.0225, "mean_absolute_difference_as_percent_of_the_mean_size": 1.9, "mean_absolute_difference_in_changes_between_members_as_percent_of_their_mean_size": 3.2}, "rev-vdW-DF2 against r²SCAN+rVV10": {"on_each_member's_sign": {"agree": 4, "disagree": 0}, "on_each_pair's_order": {"agree": 6, "disagree": 0}, "mean_difference": 0.118, "mean_absolute_difference_as_percent_of_the_mean_size": 10.0, "mean_absolute_difference_in_changes_between_members_as_percent_of_their_mean_size": 15.8}, "ωB97M-V against r²SCAN+rVV10": {"on_each_member's_sign": {"agree": 4, "disagree": 0}, "on_each_pair's_order": {"agree": 6, "disagree": 0}, "mean_difference": 0.0025, "mean_absolute_difference_as_percent_of_the_mean_size": 1.5, "mean_absolute_difference_in_changes_between_members_as_percent_of_their_mean_size": 4.1}, "RPBE against r²SCAN+rVV10": {"on_each_member's_sign": {"agree": 3, "disagree": 1}, "on_each_pair's_order": {"agree": 5, "disagree": 0, "too_close_to_tell": 1}, "mean_difference": 0.887, "mean_absolute_difference_as_percent_of_the_mean_size": 75.9, "mean_absolute_difference_in_changes_between_members_as_percent_of_their_mean_size": 44.8}}}]}